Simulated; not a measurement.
{"material": "amorphous B₀.₇Si₀.₃O₁N₀.₄₃ on Si", "family": "amorphous insulators on silicon, germanium and other cubic channels", "design": {"channel": "Si", "host": "B", "guest": "Si", "share": 0.3, "nitrogen": 0.3}, "what": "one cell of amorphous B₀.₇Si₀.₃O₁N₀.₄₃", "formula": "B37N23O53Si16", "method": "Quenched from the melt with the learned potential PET-MAD, which also gave the vibrations, and relaxed with its cell in r²SCAN (our DFT code). The gap with vibrations is from one snapshot, so its difference from the gap at rest is noisy. A gap is at Γ. It passes over one filled level for every 20 anions, and up to as many empty ones that are spread over fewer than ten atoms. The optical permittivity is from r²SCAN in VASP.", "check_against_measurements": {"summary": "This method failed its check, against internal photoemission from one group on 12 channels and photoemission from seven groups on silicon. Between channels, a change in the insulator's conduction edge over the channel's valence edge was 0.68 eV off (root mean square), where 0.5 was allowed and predicting no change gives 0.70. A change of insulator was 0.69 eV off for electrons, against 0.64, and 0.87 for holes, against 0.92. Without silica, both were about twice as far off as predicting no change. Against internal photoemission, the conduction edges of insulators other than silica lay 0.5 eV too low on silicon, on average, and 0.5 eV too high on germanium. Barriers for holes were 0.7 eV too high on average, and Al₂O₃'s and HfO₂'s on silicon 0.9 to 2.3 eV too high. Nine of the alloy channels weren't compared, SiGe among them. The channel's gap, which the barrier for electrons subtracts, is unchecked, as are the density, the permittivity and the bonds.", "properties": {}}, "caveats": ["By our own rule, a cell is partly crystallised if its cations' strongest Bragg peak is over half a perfect crystal's. Glassy ones have 0.15 to 0.4 of it, and some lie between.", "The hybrid's gaps of these glasses can miss those of real films by about 2 eV either way. Silica's is 9.9 eV against a measured 8.9 (Afanas'ev and Stesmans, 2000)."], "quench_ps": 14.1, "partly_crystallised": false, "density_g_cm3": 1.908, "optical_permittivity_zz": 2.323, "gap_ev": {"r2scan": 5.125, "hse06": 6.064, "dielectric_dependent_pbe0": 8.555, "dielectric_dependent_pbe0_with_vibrations": 8.113}, "cations": {"B": {"anions_around": 2.838, "median_bond_angstrom": 1.38}, "Si": {"anions_around": 4.0, "median_bond_angstrom": 1.635}}, "largest_force_left_ev_angstrom": 0.027, "structure_from_learned_potential": {"lattice_angstrom": [[12.06, 0.0, 0.0], [0.0, 12.06, 0.0], [0.0, 0.0, 12.06]], "sites_fractional": [["O", 0.4333, 0.62, 0.9274], ["O", 0.2561, 0.726, 0.5199], ["N", 0.4284, 0.1876, 0.24], ["B", 0.998, 0.2761, 0.222], ["N", 0.5633, 0.4093, 0.4061], ["B", 0.3613, 0.7691, 0.5278], ["N", 0.6305, 0.1723, 0.9095], ["N", 0.5595, 0.5787, 0.5202], ["Si", 0.4339, 0.7089, 0.3179], ["O", 0.4172, 0.1209, 0.5642], ["O", 0.2694, 0.9356, 0.7602], ["N", 0.6322, 0.8123, 0.5999], ["O", 0.0447, 0.7049, 0.0158], ["N", 0.0941, 0.0067, 0.053], ["Si", 0.0471, 0.0561, 0.1739], ["O", 0.4677, 0.0122, 0.9765], ["O", 0.0596, 0.1921, 0.1749], ["B", 0.1776, 0.056, 0.009], ["O", 0.7402, 0.342, 0.3527], ["Si", 0.5968, 0.5746, 0.2072], ["B", 0.1065, 0.3657, 0.9296], ["B", 0.5202, 0.9013, 0.2189], ["O", 0.7174, 0.7123, 0.429], ["Si", 0.8043, 0.7785, 0.8581], ["B", 0.351, 0.5425, 0.9454], ["B", 0.1087, 0.4235, 0.1459], ["Si", 0.2943, 0.2418, 0.969], ["Si", 0.1564, 0.812, 0.4923], ["B", 0.7008, 0.1419, 0.8139], ["O", 0.1485, 0.0812, 0.6465], ["N", 0.0913, 0.6601, 0.2125], ["B", 0.5349, 0.527, 0.4162], ["B", 0.0993, 0.4215, 0.3546], ["B", 0.7687, 0.5751, 0.7393], ["O", 0.9197, 0.0904, 0.7603], ["B", 0.4896, 0.0957, 0.2705], ["O", 0.1948, 0.3014, 0.9033], ["Si", 0.7706, 0.7256, 0.3082], ["Si", 0.7248, 0.357, 0.8327], ["B", 0.9403, 0.9815, 0.7865], ["O", 0.3719, 0.4624, 0.024], ["N", 0.8512, 0.9054, 0.8068], ["O", 0.6419, 0.4475, 0.2194], ["B", 0.1, 0.3518, 0.5581], ["N", 0.2168, 0.4834, 0.1535], ["B", 0.9416, 0.6652, 0.9895], ["Si", 0.3578, 0.8347, 0.7471], ["N", 0.0232, 0.407, 0.8531], ["Si", 0.0083, 0.7261, 0.304], ["B", 0.7832, 0.2579, 0.2944], ["B", 0.4031, 0.1683, 0.6672], ["O", 0.1642, 0.2597, 0.5715], ["O", 0.8585, 0.7417, 0.9761], ["N", 0.9052, 0.0193, 0.1955], ["O", 0.9599, 0.2738, 0.7131], ["B", 0.114, 0.709, 0.1024], ["B", 0.8884, 0.9068, 0.2363], ["O", 0.1703, 0.5125, 0.3619], ["B", 0.0147, 0.37, 0.7387], ["B", 0.5637, 0.8147, 0.8808], ["N", 0.0632, 0.4078, 0.0349], ["O", 0.2151, 0.7598, 0.0903], ["O", 0.5886, 0.3655, 0.8233], ["O", 0.2626, 0.8906, 0.2255], ["O", 0.9854, 0.8468, 0.246], ["B", 0.7348, 0.9379, 0.8058], ["N", 0.5228, 0.0113, 0.1849], ["O", 0.626, 0.3983, 0.5981], ["O", 0.5955, 0.2309, 0.5028], ["O", 0.2624, 0.1094, 0.9695], ["B", 0.991, 0.466, 0.9545], ["B", 0.4954, 0.0176, 0.0728], ["Si", 0.6547, 0.6881, 0.5463], ["O", 0.2059, 0.9087, 0.4133], ["N", 0.5064, 0.5879, 0.317], ["O", 0.3946, 0.8273, 0.6187], ["O", 0.9246, 0.5555, 0.9688], ["B", 0.7154, 0.2201, 0.9846], ["O", 0.0601, 0.7458, 0.4269], ["O", 0.8907, 0.6655, 0.3167], ["B", 0.8849, 0.1972, 0.7481], ["O", 0.8172, 0.6674, 0.784], ["B", 0.2028, 0.1793, 0.64], ["O", 0.5388, 0.5933, 0.0897], ["O", 0.7221, 0.1609, 0.2711], ["Si", 0.8205, 0.1314, 0.1793], ["O", 0.7007, 0.6591, 0.2166], ["O", 0.4327, 0.7598, 0.4427], ["O", 0.4947, 0.188, 0.7307], ["Si", 0.2062, 0.5843, 0.2524], ["N", 0.3045, 0.6889, 0.26], ["B", 0.2981, 0.4213, 0.0965], ["O", 0.0696, 0.4153, 0.6492], ["N", 0.2984, 0.2961, 0.1024], ["B", 0.6277, 0.5119, 0.5932], ["N", 0.2509, 0.5463, 0.8822], ["O", 0.4135, 0.2596, 0.9165], ["B", 0.1972, 0.941, 0.3054], ["O", 0.0661, 0.3752, 0.4522], ["O", 0.7899, 0.8565, 0.2681], ["N", 0.6749, 0.8442, 0.8498], ["O", 0.6975, 0.0378, 0.7716], ["O", 0.5155, 0.0644, 0.3756], ["N", 0.5039, 0.8005, 0.2409], ["O", 0.2768, 0.7254, 0.7677], ["O", 0.7517, 0.3271, 0.966], ["O", 0.2994, 0.1961, 0.7002], ["B", 0.2608, 0.6366, 0.8236], ["B", 0.3638, 0.2415, 0.1767], ["N", 0.884, 0.2497, 0.233], ["B", 0.5116, 0.6557, 0.0005], ["B", 0.6198, 0.9147, 0.5772], ["O", 0.6122, 0.0198, 0.5574], ["B", 0.6453, 0.3969, 0.3207], ["O", 0.5621, 0.7533, 0.9774], ["N", 0.7074, 0.587, 0.6393], ["N", 0.0593, 0.3807, 0.2466], ["Si", 0.1484, 0.9591, 0.7021], ["O", 0.0497, 0.9482, 0.7916], ["O", 0.1253, 0.0228, 0.2798], ["Si", 0.5339, 0.1138, 0.4981], ["N", 0.7719, 0.2304, 0.7723], ["Si", 0.5262, 0.2473, 0.8481], ["B", 0.2636, 0.7818, 0.1926], ["O", 0.1181, 0.8688, 0.6068], ["O", 0.7666, 0.1482, 0.0569], ["B", 0.5939, 0.3439, 0.5035], ["O", 0.4676, 0.8379, 0.8216], ["O", 0.7789, 0.4719, 0.7914]]}, "structure_after_r2scan": {"lattice_angstrom": [[12.115, -0.231, -0.256], [-0.231, 11.938, 0.086], [-0.256, 0.086, 12.162]], "sites_fractional": [["O", 0.4459, 0.6167, 0.9198], ["O", 0.2576, 0.7301, 0.5252], ["N", 0.4178, 0.1859, 0.2399], ["B", 0.9939, 0.2778, 0.2242], ["N", 0.5648, 0.4038, 0.4065], ["B", 0.3653, 0.7697, 0.5331], ["N", 0.63, 0.1582, 0.909], ["N", 0.565, 0.5718, 0.5218], ["Si", 0.4382, 0.7098, 0.3268], ["O", 0.4106, 0.1181, 0.5616], ["O", 0.2749, 0.9494, 0.745], ["N", 0.645, 0.8062, 0.5986], ["O", 0.0461, 0.7057, 0.0106], ["N", 0.0836, 0.0162, 0.052], ["Si", 0.0456, 0.0575, 0.1749], ["O", 0.4354, 0.0201, 0.9838], ["O", 0.054, 0.1947, 0.1802], ["B", 0.1627, 0.0654, 0.0012], ["O", 0.7316, 0.3368, 0.3411], ["Si", 0.5877, 0.5742, 0.2125], ["B", 0.114, 0.3777, 0.9247], ["B", 0.5197, 0.9047, 0.2261], ["O", 0.7355, 0.6997, 0.4389], ["Si", 0.808, 0.774, 0.8616], ["B", 0.355, 0.5476, 0.945], ["B", 0.1132, 0.4204, 0.1458], ["Si", 0.2937, 0.2485, 0.9595], ["Si", 0.1639, 0.8168, 0.4857], ["B", 0.7008, 0.133, 0.816], ["O", 0.1444, 0.0919, 0.6374], ["N", 0.095, 0.6567, 0.2062], ["B", 0.5368, 0.5214, 0.4181], ["B", 0.0951, 0.4278, 0.3532], ["B", 0.7746, 0.5697, 0.7453], ["O", 0.9236, 0.0912, 0.7604], ["B", 0.4773, 0.0938, 0.2715], ["O", 0.2037, 0.3225, 0.8936], ["Si", 0.7791, 0.7154, 0.3168], ["Si", 0.7271, 0.3493, 0.8382], ["B", 0.9447, 0.9808, 0.7834], ["O", 0.3723, 0.4679, 0.0254], ["N", 0.8559, 0.9032, 0.8106], ["O", 0.6208, 0.4428, 0.2161], ["B", 0.0886, 0.3659, 0.5574], ["N", 0.2241, 0.4793, 0.1581], ["B", 0.9417, 0.6595, 0.9921], ["Si", 0.3626, 0.8494, 0.7451], ["N", 0.0262, 0.4181, 0.8516], ["Si", 0.0132, 0.7204, 0.2941], ["B", 0.7777, 0.2537, 0.2896], ["B", 0.3998, 0.1666, 0.6624], ["O", 0.1569, 0.2789, 0.5743], ["O", 0.8567, 0.733, 0.9818], ["N", 0.9067, 0.0153, 0.202], ["O", 0.9552, 0.2796, 0.7175], ["B", 0.1172, 0.7093, 0.0983], ["B", 0.8921, 0.8998, 0.2374], ["O", 0.1742, 0.5156, 0.3609], ["B", 0.0104, 0.3791, 0.7388], ["B", 0.5668, 0.8203, 0.8814], ["N", 0.07, 0.4045, 0.0328], ["O", 0.2191, 0.7621, 0.0898], ["O", 0.5917, 0.3554, 0.8241], ["O", 0.2701, 0.8971, 0.2218], ["O", 0.986, 0.8389, 0.2316], ["B", 0.7394, 0.9318, 0.8054], ["N", 0.5112, 0.0137, 0.1868], ["O", 0.6254, 0.3886, 0.6], ["O", 0.5941, 0.2227, 0.5011], ["O", 0.2419, 0.1193, 0.9516], ["B", 0.9933, 0.4632, 0.9566], ["B", 0.4727, 0.0202, 0.0777], ["Si", 0.6649, 0.6809, 0.5495], ["O", 0.2232, 0.9109, 0.4082], ["N", 0.5031, 0.5856, 0.3217], ["O", 0.4027, 0.8321, 0.6216], ["O", 0.9247, 0.5473, 0.9781], ["B", 0.7151, 0.208, 0.9877], ["O", 0.0688, 0.7489, 0.4151], ["O", 0.8972, 0.6556, 0.3148], ["B", 0.8843, 0.1969, 0.7524], ["O", 0.8256, 0.6648, 0.7879], ["B", 0.1998, 0.1929, 0.6328], ["O", 0.5286, 0.6082, 0.0983], ["O", 0.7201, 0.1501, 0.2694], ["Si", 0.8197, 0.1235, 0.1848], ["O", 0.6995, 0.6511, 0.228], ["O", 0.4355, 0.7522, 0.4529], ["O", 0.49, 0.1755, 0.733], ["Si", 0.2112, 0.5846, 0.2504], ["N", 0.3089, 0.694, 0.2617], ["B", 0.2997, 0.423, 0.0954], ["O", 0.0571, 0.4265, 0.6466], ["N", 0.2963, 0.2963, 0.0937], ["B", 0.6311, 0.5034, 0.5957], ["N", 0.2514, 0.5612, 0.8899], ["O", 0.4152, 0.2559, 0.9139], ["B", 0.2075, 0.9438, 0.3008], ["O", 0.0544, 0.389, 0.4506], ["O", 0.7984, 0.8486, 0.2791], ["N", 0.6793, 0.8354, 0.8488], ["O", 0.6982, 0.0302, 0.7702], ["O", 0.5009, 0.0589, 0.3765], ["N", 0.5156, 0.8042, 0.2592], ["O", 0.2792, 0.7406, 0.7723], ["O", 0.7525, 0.3174, 0.9713], ["O", 0.3016, 0.2079, 0.6874], ["B", 0.2625, 0.6512, 0.8296], ["B", 0.3562, 0.2396, 0.1722], ["N", 0.8808, 0.2472, 0.2367], ["B", 0.5123, 0.6637, 0.0019], ["B", 0.6184, 0.9064, 0.5751], ["O", 0.5989, 0.0112, 0.5591], ["B", 0.6352, 0.39, 0.3162], ["O", 0.5576, 0.7671, 0.9826], ["N", 0.7126, 0.5795, 0.6451], ["N", 0.0575, 0.3844, 0.2451], ["Si", 0.1495, 0.9669, 0.6899], ["O", 0.0531, 0.9481, 0.7774], ["O", 0.1313, 0.0206, 0.2755], ["Si", 0.5245, 0.1066, 0.4982], ["N", 0.7735, 0.2243, 0.7804], ["Si", 0.5257, 0.2357, 0.849], ["B", 0.2695, 0.7864, 0.192], ["O", 0.1208, 0.8774, 0.5926], ["O", 0.7657, 0.1363, 0.0608], ["B", 0.594, 0.3369, 0.5033], ["O", 0.4731, 0.8559, 0.8228], ["O", 0.7834, 0.4666, 0.7997]]}, "run_times": ["r²SCAN and HSE06 on the channel's crystal in our DFT code (8 atoms): 26 s on 16 vCPUs (Intel Xeon).", "melt, quench and vibrations of the glass with PET-MAD, 6 runs (129 atoms): 1,791 to 3,150 s each on 4 vCPUs (AMD EPYC, Intel Xeon).", "r²SCAN relaxation of the glass in our DFT code, 6 runs (129 atoms): 196 to 467 s each on 16 vCPUs (AMD EPYC, Intel Xeon).", "levels of the glass in our DFT code, once with HSE06 and twice with dielectric-dependent PBE0, 6 runs (129 atoms): 219 to 425 s each on 16 vCPUs (AMD EPYC, Intel Xeon).", "melt and quench of the insulator on the channel with PET-MAD, 10 runs (248 atoms): 648 to 3,205 s each on 16 vCPUs (AMD EPYC, Intel Xeon).", "r²SCAN relaxation of the stack in our DFT code, 10 runs (248 atoms): 106 to 314 s each on 16 vCPUs (AMD EPYC, Intel Xeon)."]}